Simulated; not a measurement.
{"title": "SiH₃Cl(g) → SiH₃* + Cl*, at the two atoms of one dimer (bare Si and bare Si) on otherwise Cl-covered Si(001)-2×1", "sort": "dissociative adsorption", "process": "epitaxy on Si from the vapour, or its doping, pretreatment or contamination", "equation": "SiH₃Cl(g) → SiH₃* + Cl*", "surface": "Cl-covered Si(001)-2×1: rows of dimers, eight to a cell. Each dangling bond bears Cl, except at the reacting site. The site is the two atoms of one dimer (Si and Si), which are bare. What it costs to uncover a site isn't counted. In the equation, * marks a group on the surface.", "molecules": ["chlorosilane"], "series": [{"series": "dissociative adsorption, as the cover of the other sites changes (reaction: SiH₃Cl(g) → SiH₃* + Cl*; crystal: Si; face: (001)-2×1; at the two atoms of one dimer (bare Si and bare Si))", "what_changes": "the cover of the other sites", "here": "Cl"}, {"series": "dissociative adsorption, as the reaction changes (crystal: Si; face: (001)-2×1; cover of the other sites: Cl; at the two atoms of one dimer (bare Si and bare Si))", "what_changes": "the reaction", "here": "SiH₃Cl(g) → SiH₃* + Cl*"}, {"series": "dissociative adsorption, as the crystal changes (reaction: SiH₃Cl(g) → SiH₃* + Cl*; face: (001)-2×1; cover of the other sites: Cl; site: the two atoms of one dimer)", "what_changes": "the crystal", "here": "Si, at the two atoms of one dimer (bare Si and bare Si)"}], "method": {"slab": "The slab has 7 atomic layers, and was built at the bulk's r²SCAN+rVV10 lattice constants. Its lowest two layers are held, as is the underside's ending of H. The top's reconstruction and cover were chosen, and weren't tested against others. For this record DFT relaxed all but the 64 held atoms of the slab's 158 (Si₁₁₂H₃₂Cl₁₄), in a periodic cell of 15.37 by 15.37 Å at 90° (2.36 nm²) that is 27.5 Å high. Any DFT that went into making the slab beforehand, as for its lattice constants, was done in our DFT code, another plane-wave PAW code.", "dft": "Plane-wave PAW DFT in VASP 6.6.1, with a cutoff of 500 eV, the single k-point (0.25, 0.25), Gaussian smearing of 0.02 eV and a dipole correction. Each gas is one molecule in a box, at the same cutoff. The PAW datasets are VASP's Cl_h, H_GW and Si, whose projectors are applied in real space on slabs. Structures were converged on r²SCAN+rVV10's own forces, to 0.03 eV/Å unless a doubt says otherwise, by our optimiser, in which a learned potential only chooses the next point. Each energy is then a single point from a fresh start, with its total moment held at a whole number. Where a closed shell on a slab had orbitals that polarise easily, or a narrow gap, a start with opposed moments was tried too, and a triplet if that won, if the gap was narrow or, in r²SCAN+rVV10, if one atom had filled and empty levels close together. A molecule with a small gap was tried at other total moments. Other methods began from r²SCAN+rVV10's moments, and on a slab kept an open shell's total. The lowest state is given, and that search can miss a lower one. The values in HSE06-D3(BJ), rev-vdW-DF2 and RPBE are such single points on r²SCAN+rVV10's structures, and not those methods' own minima or saddles. RPBE has no dispersion term, so can put a state that dispersion binds, as it does a large adsorbed molecule, far too high. Short launches in RPBE start each run, seed its spins, and print the charges of r²SCAN+rVV10's orbitals, which they then hold still. Their energies and forces, of which VASP can warn, aren't used.", "search": "Paths were searched with the potential PET-MAD (PET-MAD-S 1.6, learned from r²SCAN without spin), with D3(BJ) added. From 2 choices of reacting atoms it relaxed 100 poses with the bonds half made, tried to climb from 8 of them to saddles, and drove the bonds from 10 other starts, and found 5 paths, repeats included. 2 of the lowest paths were then tried in DFT. The record gives one that runs downhill from the gas if there is one, and otherwise the lowest, preferring those without side reactions. Each saddle has a negative curvature in DFT, and was followed down on both sides. A lower path, or another reaction altogether, may exist. Any barrier between the gas and the path's start wasn't searched for in DFT.", "clusters": "A value “on a cluster” is the slab's in HSE06-D3(BJ), plus the named method's less HSE06-D3(BJ)'s on H15ClSi10, which is cut from each structure around the reacting atoms, with H on its 12 cut bonds. A gas is its own cluster. Those runs are PySCF's, all-electron and scalar-relativistic (X2C), with density fitting and no counterpoise correction. The functionals are in x2c-TZVPPall with added diffuse functions, and the VV10 and rVV10 terms are evaluated on densities that were converged without them. Whatever the cluster leaves out, such as most of a molecule's binding by dispersion, stays the hybrid's. As a test of the cut, the change from r²SCAN+rVV10 to HSE06-D3(BJ) in the barrier differs by 0.01 eV between cluster and slab, or 6% of that value. In six other cases, ωB97M-V's values on a cluster lay a mean 0.07 eV (6%) from its values on the whole slab in our DFT code, mostly binding more, and 0.19 eV (25%) for one adsorption.", "zero_point_terms": "They are harmonic, from the vibrations of 11 atoms at and around the reacting bonds, with all the others held. Each is for r²SCAN+rVV10's own states, and needn't suit a method whose value is between others. DFT's are from central differences of 0.03 Å, which soften the turning of an X–H, so that a free H₂'s or HF's reads up to about 200i cm⁻¹. "}, "known_errors": ["This sort of step missed our check against measurements. Against 3 measured activation energies of hydrides' and HCl's sticking on Si(001) and Ge(001), with zero-point terms added and the lowest of our mechanisms for each, r²SCAN+rVV10 was off by 0.33 eV on average (98% of their mean size), and too low in each. On the same structures the error was 0.26 eV (77%) in HSE06-D3(BJ), 0.21 eV (62%) in rev-vdW-DF2, 0.19 eV (57%) in RPBE. An apparent activation energy of sticking is only a rough measure of the saddle's energy from the gas. These checks, and any counts of repeated searches, are from calculations in our DFT code, another code. On our DFT code's structures for 81 cases, VASP's barriers and energies differed from that code's by a mean 0.016 eV in r²SCAN+rVV10 (1.4% of their mean size), by 0.009 eV or less in HSE06-D3(BJ) and RPBE (under 1%), and by 0.031 eV in rev-vdW-DF2 (3%). In the 38 quickest of 64 cases that were repeated whole, r²SCAN+rVV10's values differed by a median 0.013 eV (1%). But three of those searches ended with another path or site, and had values up to fourfold, or 1.5 eV, apart.", "In 94 random steps of this kind, a second search with two to four times the tries found a path more than 0.1 eV lower, or one with no barrier, in 6, where barriers averaged 1.0 eV. Six slower ones hadn't ended, and neither search can find a mechanism that wasn't among its routes.", "In our DFT code, a finer k-mesh moved barriers and reaction energies by under 0.01 eV on average (under 1%), and by 0.17 eV at most.", "Energies are electronic ones, extrapolated to no smearing, with no zero-point, thermal or entropy terms and no spin–orbit coupling. They hold for this slab and coverage, and the slab's size wasn't varied for this case."], "reacting_bonds": {"site_and_mechanism": "SiH₃ goes to a surface Si atom and Cl to the other", "bonds_to_form": ["Si159–Si12", "Cl160–Si11"], "bonds_to_break": ["Si159–Cl160"]}, "outcome": "One saddle was found on the path.", "values": [{"quantity": "barrier", "definition": "The energy of the saddle less that of the path's start.", "eV": {"r²SCAN+rVV10": 0.21, "HSE06-D3(BJ)": 0.19, "rev-vdW-DF2": 0.22, "RPBE": 0.22, "ωB97M-V on a cluster": 0.33}, "agreement": "The slab's 3 methods with dispersion span 0.03 eV, or 14% of r²SCAN+rVV10's value.", "zero_point_term_to_add_eV": {"r²SCAN+rVV10": -0.01}}, {"quantity": "saddle's energy from the gas", "definition": "The energy of the saddle less that of the reactants apart. It's negative where the saddle lies below the gas's level.", "eV": {"r²SCAN+rVV10": -0.47, "HSE06-D3(BJ)": -0.63, "rev-vdW-DF2": -0.49, "RPBE": 0.22, "ωB97M-V on a cluster": -0.48}, "agreement": "The slab's 3 methods with dispersion agree on the sign, and span 0.16 eV, or 34% of r²SCAN+rVV10's value. RPBE, without dispersion, has the opposite sign to r²SCAN+rVV10.", "zero_point_term_to_add_eV": {"r²SCAN+rVV10": 0.02}}, {"quantity": "reverse barrier", "definition": "The energy of the saddle less that of the path's end.", "eV": {"r²SCAN+rVV10": 1.96, "HSE06-D3(BJ)": 1.92, "rev-vdW-DF2": 1.76, "RPBE": 1.71, "ωB97M-V on a cluster": 1.97}, "agreement": "The slab's 3 methods with dispersion span 0.20 eV, or 10% of r²SCAN+rVV10's value.", "zero_point_term_to_add_eV": {"r²SCAN+rVV10": -0.01}}, {"quantity": "adsorption energy", "definition": "The energy of the path's start less that of the reactants apart. It's negative where the gas binds, before it reacts. Only places near the reacting sites were searched.", "eV": {"r²SCAN+rVV10": -0.68, "HSE06-D3(BJ)": -0.82, "rev-vdW-DF2": -0.72, "RPBE": 0.01, "ωB97M-V on a cluster": -0.81}, "agreement": "The slab's 3 methods with dispersion agree on the sign, and span 0.14 eV, or 21% of r²SCAN+rVV10's value.", "zero_point_term_to_add_eV": {"r²SCAN+rVV10": 0.03}}, {"quantity": "reaction energy", "definition": "The energy of the path's end less that of the reactants apart. It's negative where the step releases energy. The product is the minimum in which this path ends, and may not be the lowest.", "eV": {"r²SCAN+rVV10": -2.42, "HSE06-D3(BJ)": -2.55, "rev-vdW-DF2": -2.26, "RPBE": -1.48, "ωB97M-V on a cluster": -2.45}, "agreement": "The slab's 3 methods with dispersion agree on the sign, and span 0.29 eV, or 12% of r²SCAN+rVV10's value. RPBE, without dispersion, has the same sign as r²SCAN+rVV10.", "zero_point_term_to_add_eV": {"r²SCAN+rVV10": 0.03}}], "rate_constants": {"about": "log₁₀ of rates in s⁻¹ over one saddle at one site, by harmonic transition-state theory. Each takes its method's energies, and r²SCAN+rVV10's quantum vibrations of the atoms that the zero-point terms cover, with those under 50 cm⁻¹ raised to that. The spread is that of the methods with dispersion. It isn't the whole error, since tunnelling, other paths, anharmonic motion and the other atoms' entropy are left out. None is given where a barrier is too low for the theory, or from a molecule that the method binds by under 3kT. They haven't been checked against measurements, and aren't rates of growth or etching.", "tables": [{"of": "From the gas over the saddle. It's for a free site and an ideal gas at 1 Torr, and holds while adsorbed molecules mostly desorb again. None is given where they would mostly fill the site.", "rates": [{"celsius": 400, "log10_per_second": {"r²SCAN+rVV10": 4.6, "HSE06-D3(BJ)": null, "rev-vdW-DF2": null, "RPBE": -0.5, "ωB97M-V on a cluster": null}}, {"celsius": 600, "log10_per_second": {"r²SCAN+rVV10": 4.1, "HSE06-D3(BJ)": null, "rev-vdW-DF2": 4.2, "RPBE": 0.1, "ωB97M-V on a cluster": 4.1}}, {"celsius": 800, "log10_per_second": {"r²SCAN+rVV10": 3.7, "HSE06-D3(BJ)": 4.5, "rev-vdW-DF2": 3.8, "RPBE": 0.5, "ωB97M-V on a cluster": 3.8}, "spread_in_decades": 0.8}, {"celsius": 1000, "log10_per_second": {"r²SCAN+rVV10": 3.5, "HSE06-D3(BJ)": 4.2, "rev-vdW-DF2": 3.6, "RPBE": 0.8, "ωB97M-V on a cluster": 3.6}, "spread_in_decades": 0.7}]}, {"of": "From the path's start over the saddle. The molecule can desorb instead, so this doesn't rank gases by how readily they react.", "rates": [{"celsius": 400, "log10_per_second": {"r²SCAN+rVV10": 10.7, "HSE06-D3(BJ)": 10.8, "rev-vdW-DF2": 10.6, "RPBE": null, "ωB97M-V on a cluster": 9.8}, "spread_in_decades": 1.0}, {"celsius": 600, "log10_per_second": {"r²SCAN+rVV10": 11.0, "HSE06-D3(BJ)": 11.1, "rev-vdW-DF2": 10.9, "RPBE": null, "ωB97M-V on a cluster": 10.3}, "spread_in_decades": 0.8}, {"celsius": 800, "log10_per_second": {"r²SCAN+rVV10": 11.2, "HSE06-D3(BJ)": 11.3, "rev-vdW-DF2": 11.2, "RPBE": null, "ωB97M-V on a cluster": 10.7}, "spread_in_decades": 0.6}, {"celsius": 1000, "log10_per_second": {"r²SCAN+rVV10": 11.4, "HSE06-D3(BJ)": 11.4, "rev-vdW-DF2": 11.3, "RPBE": null, "ωB97M-V on a cluster": 10.9}, "spread_in_decades": 0.5}]}, {"of": "Backwards from the path's end over the saddle.", "rates": [{"celsius": 400, "log10_per_second": {"r²SCAN+rVV10": -2.1, "HSE06-D3(BJ)": -1.8, "rev-vdW-DF2": -0.7, "RPBE": -0.2, "ωB97M-V on a cluster": -2.2}, "spread_in_decades": 1.5}, {"celsius": 600, "log10_per_second": {"r²SCAN+rVV10": 1.3, "HSE06-D3(BJ)": 1.5, "rev-vdW-DF2": 2.4, "RPBE": 2.7, "ωB97M-V on a cluster": 1.2}, "spread_in_decades": 1.2}, {"celsius": 800, "log10_per_second": {"r²SCAN+rVV10": 3.4, "HSE06-D3(BJ)": 3.5, "rev-vdW-DF2": 4.3, "RPBE": 4.5, "ωB97M-V on a cluster": 3.3}, "spread_in_decades": 1.0}, {"celsius": 1000, "log10_per_second": {"r²SCAN+rVV10": 4.8, "HSE06-D3(BJ)": 4.9, "rev-vdW-DF2": 5.6, "RPBE": 5.8, "ωB97M-V on a cluster": 4.7}, "spread_in_decades": 0.9}]}]}, "notes": ["HSE06-D3(BJ)'s exact exchange is on VASP's coarser grid (PRECFOCK = Fast). "], "states": {"about": "All of these are r²SCAN+rVV10's, unless a key names another method. An atom's number is its place in the cell, and a bonded neighbour is any atom within about 1.3 times the sum of the covalent radii, which at a saddle can be a mere contact. Energies count from the surface before the step, with any arriving gas far away. An imaginary wavenumber is from DFT's curvature along a direction that the optimiser's model gave, so its size is roughly a lower limit. Stiff vibrations are the harmonic ones above 1300 cm⁻¹, of the atoms around the reacting bonds alone. A slab's gap and edges are those of the whole thin slab at its k-points, surface states and underside included, so they aren't the material's own. Those points omit Γ, so they can overstate even the slab's gap, and serve only to compare states. Where a molecule has no bound empty level, its LUMO is a state of its box. The dipole is the whole cell's, and is positive where its positive end is on top. Bader's charges are left out where their basins were doubtful, and on a slab with covalent bonds between like atoms, where their signs can mislead. Hirshfeld's are on another scale, and are usually several times smaller. ", "in_order": [{"state": "the surface before the step", "is": "a minimum", "bonded_neighbours_Å": {"Si11": "Si12 2.30, Si27 2.38, Si23 2.38", "Si12": "Si11 2.30, Si28 2.33, Si24 2.33"}, "hirshfeld_charges_e": {"Si11": -0.05, "Si12": 0.1}, "gap_eV": {"r²SCAN+rVV10": 1.16, "HSE06-D3(BJ)": 1.56}, "band_edges_from_the_vacuum_eV": {"r²SCAN+rVV10": {"highest_filled": -6.06, "lowest_empty": -4.9}, "HSE06-D3(BJ)": {"highest_filled": -6.31, "lowest_empty": -4.75}}, "dipole_e_Å": -1.1}, {"state": "the arriving gas", "is": "a molecule of SiH₃Cl", "lengths_Å": {"Si159–Cl160": 2.05}, "stiff_vibrations_per_cm": [2243, 2255, 2257], "bonded_neighbours_Å": {"Si159": "H162 1.48, H161 1.48, H163 1.48, Cl160 2.05", "Cl160": "Si159 2.05"}, "hirshfeld_charges_e": {"Si159": 0.34, "Cl160": -0.13}, "homo_lumo_gap_eV": {"r²SCAN+rVV10": 7.32, "HSE06-D3(BJ)": 7.89}}, {"state": "the path's start", "is": "a minimum", "energy_eV": -0.68, "lengths_Å": {"Si159–Si12": 3.61, "Cl160–Si11": 2.43, "Si159–Cl160": 2.14}, "stiff_vibrations_per_cm": [2246, 2282, 2304], "bonded_neighbours_Å": {"Si11": "Si23 2.35, Si27 2.35, Si12 2.38, Cl160 2.43", "Si12": "Si11 2.38, Si24 2.38, Si28 2.38", "Si159": "H163 1.47, H161 1.47, H162 1.48, Cl160 2.14", "Cl160": "Si159 2.14, Si11 2.43"}, "hirshfeld_charges_e": {"Si11": 0.09, "Si12": -0.09, "Si159": 0.35, "Cl160": 0.05}, "gap_eV": {"r²SCAN+rVV10": 1.47, "HSE06-D3(BJ)": 1.86}, "dipole_e_Å": -0.57}, {"state": "the saddle", "is": "a saddle", "energy_eV": -0.47, "lengths_Å": {"Si159–Si12": 2.93, "Cl160–Si11": 2.23, "Si159–Cl160": 2.32}, "angles_deg": {"Cl160–Si159–Si12": 79, "Si159–Cl160–Si11": 103}, "stiff_vibrations_per_cm": [2172, 2237, 2283], "bonded_neighbours_Å": {"Si11": "Cl160 2.23, Si27 2.34, Si23 2.34, Si12 2.36", "Si12": "Si11 2.36, Si24 2.38, Si28 2.38, Si159 2.93", "Si159": "H163 1.47, H161 1.47, H162 1.49, Cl160 2.32, Si12 2.93", "Cl160": "Si11 2.23, Si159 2.32"}, "hirshfeld_charges_e": {"Si11": 0.08, "Si12": -0.06, "Si159": 0.29, "Cl160": 0.05}, "gap_eV": {"r²SCAN+rVV10": 1.56, "HSE06-D3(BJ)": 1.96}, "dipole_e_Å": -0.83}, {"state": "the path's end", "is": "a minimum", "energy_eV": -2.42, "lengths_Å": {"Si159–Si12": 2.36, "Cl160–Si11": 2.06, "Si159–Cl160": 4.1}, "stiff_vibrations_per_cm": [2222, 2248, 2257], "bonded_neighbours_Å": {"Si11": "Cl160 2.06, Si27 2.36, Si23 2.36, Si12 2.43", "Si12": "Si159 2.36, Si28 2.36, Si24 2.36, Si11 2.43", "Si159": "H161 1.48, H163 1.48, H162 1.48, Si12 2.36", "Cl160": "Si11 2.06"}, "hirshfeld_charges_e": {"Si11": 0.11, "Si12": 0.01, "Si159": 0.19, "Cl160": -0.09}, "gap_eV": {"r²SCAN+rVV10": 1.84, "HSE06-D3(BJ)": 2.29}, "dipole_e_Å": -1.04}]}, "structures": {"about": "Positions in Å of the reacting groups and the atoms that hold them, with the vacuum along +z. The slab is periodic in its plane, so two bonded atoms may be printed a cell apart. The minima and saddles are r²SCAN+rVV10's.", "the path's start": "Si11 8.68 7.69 14.74; Si12 10.99 7.69 15.26; Si23 7.80 5.75 13.74; Si24 11.42 5.85 13.79; Si27 7.80 9.62 13.74; Si28 11.42 9.52 13.79; Si159 9.14 7.68 18.36; Cl160 7.58 7.69 16.90; H161 9.90 8.93 18.17; H162 8.33 7.67 19.59; H163 9.90 6.43 18.16", "the saddle": "Si11 8.57 7.69 14.78; Si12 10.89 7.69 15.19; Si23 7.78 5.74 13.75; Si24 11.43 5.83 13.80; Si27 7.78 9.63 13.75; Si28 11.43 9.54 13.80; Si159 10.09 7.68 18.00; Cl160 8.03 7.69 16.95; H161 10.83 8.96 18.02; H162 9.25 7.69 19.23; H163 10.82 6.40 18.01", "the path's end": "Si11 8.43 7.69 14.98; Si12 10.85 7.69 15.06; Si23 7.79 5.77 13.76; Si24 11.43 5.78 13.79; Si27 7.79 9.60 13.76; Si28 11.43 9.59 13.78; Si159 11.69 7.70 17.26; Cl160 7.61 7.69 16.87; H161 12.53 8.90 17.46; H162 10.54 7.71 18.20; H163 12.51 6.48 17.47"}, "run_times": ["relaxations with the learned potential PET-MAD and D3(BJ) (158 atoms): 81 s on 8 vCPUs (AMD EPYC).", "search for the step's paths with the learned potential PET-MAD and D3(BJ) (163 atoms): 4,517 s on 16 vCPUs (AMD EPYC).", "single points of a molecule or a capped cluster in HSE06-D3(BJ), ωB97M-V, r²SCAN+rVV10, in a triple-zeta basis, in PySCF, 2 runs (5 to 21 atoms): 29 to 284 s each on 8 vCPUs (AMD EPYC, Intel Xeon).", "single points of a molecule or a capped cluster in HSE06-D3(BJ), ωB97M-V, r²SCAN+rVV10, in a triple-zeta basis, in PySCF, 3 runs (26 atoms): 276 to 359 s each on 16 vCPUs (AMD EPYC)."]}